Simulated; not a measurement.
{"formula": "Li2Mn3RhO8", "space_group": "C2/m", "property": "magnetic ground state among collinear orders", "method": {"name": "r²SCAN+U (U = 1.7 eV on Mn)", "program": "dft", "known_error": "On oxides and halides with a U in our tests, it told rightly whether a magnet has a net moment or is an antiferromagnet in 158 of 184, missed measured ordered moments by 0.3 μB on average, and gave an order to 10 of 11 that really have none. Its competing phases and elements may have used any of our builds. Put on one zero, their energies agreed within 0.13 meV per atom in nine of ten, but about one magnetic run in fifty ended in another state."}, "notes": ["The moments are spins alone, and a site's is that within a sphere whose radius is about 0.4 of its atom's shortest bond.", "A label such as Mn1 counts that element's sites, in the structure's order.", "In our tests on oxides, the gap in r²SCAN with a U missed measured ones by 0.5 eV on average, and was about as often too wide as too narrow."], "caution": "Some of these results are doubtful; see the notes after them.", "structure": {"cell": {"a": 10.27, "b": 5.727, "c": 5.854, "beta": 123.98}, "sites": [["Li", "4i", 0.3852, 0, 0.1383], ["Mn", "2a", 0, 0, 0], ["Mn", "4f", 0.25, 0.25, 0.5], ["Rh", "2c", 0, 0, 0.5], ["O", "4i", 0.2395, 0, 0.7094], ["O", "4i", 0.2584, 0, 0.2934], ["O", "8j", 0.026, 0.2312, 0.2624]], "relaxed_in": "r²SCAN+U (U = 1.7 eV on Mn)", "starting_structure": "a guess, made by putting other elements into another crystal's structure, and relaxing or resizing it with learned potentials"}, "values": {"magnetic_order": "ferromagnetic", "kind_of_order_is_decided_in_this_method": true, "net_moment_μB_per_formula_unit": 10.0, "magnetisation_T": 0.82, "site_moments_μB": {"Mn1": 3.34, "Mn2": 2.69, "Rh": 0.03, "O1": -0.04, "O2": 0.06}, "list_of_orders": [{"order": "parallel spins", "energy_meV_per_magnetic_atom": 0}, {"order": "spins opposed in none of the Mn2–Mn2 pairs at 2.86 Å, none of the Mn1–Mn2 pairs at 2.97 Å, all at 5.06 Å and all of the Mn2–Mn2 pairs at 5.13 Å", "energy_meV_per_magnetic_atom": 2.0}, {"order": "spins opposed in half of the Mn2–Mn2 pairs at 2.86 Å, 1/4 of the Mn1–Mn2 pairs at 2.97 Å, 3/4 at 5.06 Å and half of the Mn2–Mn2 pairs at 5.13 Å", "energy_meV_per_magnetic_atom": 9.5}, {"order": "spins opposed in all of the Mn2–Mn2 pairs at 2.86 Å, half of the Mn1–Mn2 pairs at 2.97 Å, half at 5.06 Å and none of the Mn2–Mn2 pairs at 5.13 Å", "energy_meV_per_magnetic_atom": 17.6}]}, "ground_state": {"method": "r²SCAN+U", "program": "dft", "energy_above_hull_meV_per_atom": 1}, "notes_on_the_results": {"notes": ["By their coarse meshes of k-points, the list's energies can be several meV off.", "This is the lowest state found from 11 collinear starts. The list's distances and energies, per Mn, are from rougher runs with fewer k-points, on the structure relaxed from parallel spins. With the full k-points, and relaxed only where that promised a gain, the best other state lies 2.0 meV per Mn higher. The gap depends on the magnetic order: on the k-points of the final runs in r²SCAN+U, an order with opposed spins at +2.0 meV per Mn has a gap about 0.4 eV wider than the given order's. The list leaves out further states, from +15.2 up.", "The electrons with a U may settle in several states, and this is the lowest that a search found in this cell."]}}